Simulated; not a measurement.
{"formula": "Ca2Pd4SbAs3", "space_group": "P-4m2", "property": "band gap", "method": {"name": "HSE06, without phonons or spin–orbit coupling, but for the values that name the coupling", "program": "dft", "known_error": "In our tests HSE06 closed several narrow gaps, of up to 0.3 eV, and an optical one of 0.75 eV. A zero can also be false where the real crystal has a lower symmetry."}, "values": {"band_gap_eV": 0.0, "band_gap_with_spin_orbit_eV": 0.0}, "structure": {"cell": {"a": 4.334, "c": 10.601}, "sites": [["Ca", "2g", 0, 0.5, 0.2322], ["Pd", "1a", 0, 0, 0], ["Pd", "1b", 0.5, 0.5, 0], ["Pd", "2g", 0, 0.5, 0.6422], ["Sb", "1c", 0.5, 0.5, 0.5], ["As", "1d", 0, 0, 0.5], ["As", "2g", 0, 0.5, 0.871]], "relaxed_in": "r²SCAN", "starting_structure": "a calculated one from the Alexandria database"}, "ground_state": {"method": "r²SCAN", "program": "dft", "energy_above_hull_meV_per_atom": 66, "band_gap_eV": 0.0, "band_gap_with_spin_orbit_eV": 0.0, "magnetic_order": "none"}, "notes_on_the_results": {"notes": ["When HSE06 is made self-consistent with spin–orbit coupling, there is still no gap."]}, "run_times": {"this_property": ["HSE06 single point with band energies (10 atoms, 72 k-points, bands at 3 k-points): 27 s on 16 vCPUs (AMD EPYC).", "r²SCAN+SOC single point with band energies (10 atoms, 128 k-points, with a search for the band edges over many further k-points): 24 s on 16 vCPUs (AMD EPYC).", "HSE06+SOC single point with band energies (10 atoms, 72 k-points, bands at 1 k-point): 2.4 min on 32 vCPUs (Intel Xeon).", "Together these used 91 vCPU-minutes."]}}